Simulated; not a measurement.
{"fragment": "Mo(N(CH3)2)3", "formula": "MoC6H18N3", "face": "hexagonal MoSi₂(10-11)", "about": "Part of a network of reactions for the thermal atomic layer deposition of MoSi2 on itself. The slab was cut from the crystal at rev-vdW-DF2's lattice (a = 4.612, c = 6.600 Å), and is 6.8 Å thick, with its lowest 45% of atoms held and Si outermost. In rev-vdW-DF2 it had the lowest surface energy, by only 0.7%, of 24 endings of 6 low-index faces that aren't polar, each in its smallest cell, at chemical potentials midway between those of the film's equilibria with its two neighbouring solids. In rev-vdW-DF2's tests of this slab with Cl, CO and an adatom, a finer k-mesh than the energies' moved an energy of adsorption by up to 0.02 eV (1.5%), a wider cell (where the site was the same) by 0.02 eV (1.3%), and more held layers by 0.03 eV (2.0%), where the percentages are of those energies' mean size. The solid MoSi2 of a cycle's reactions is the usual form, against which this one's static energy is +0.028 eV an atom in rev-vdW-DF2. The film is taken to be this form of the crystal, though it may grow in another, or be amorphous.", "method": "Plane-wave PAW DFT. rev-vdW-DF2 made the structures and vibrations, from starts that learned potentials proposed, and r²SCAN+rVV10, optB88-vdW and RPBE are single points on those structures. optB88-vdW is close kin to rev-vdW-DF2, so their agreement shows little, and RPBE has no dispersion, so it binds large fragments too weakly. A star marks what is adsorbed. Each fragment is alone in its cell on a clean face, where a film that grows is crowded and rough. Energies are electronic, with no zero-point energy unless they say so. The slab is Mo30Si70, with its lowest 45 atoms held, in a cell of 1.78 nm² by 25 Å, with a dipole correction. Its k-mesh is 2×2 shifted for structures and 2×2 shifted for energies, which are extrapolated from a Gaussian smearing of 0.2 eV. Each energy had a search for lower electronic states. rev-vdW-DF2's also tested for a magnet, and the other methods have spin only where it found one. Free molecules and solids were relaxed in rev-vdW-DF2 too, in cells and meshes of their own, and each method has one cutoff for them and the slab. Atoms count as bonded within 1.22 times the sum of their covalent radii plus 0.1 Å, and hollows of different stacking aren't told apart. Wavenumbers are with the slab held still, so by the reduced mass the stretch of a bond to one of its atoms is too low, by up to about half where that atom is much the lighter.", "search": "The learned potential PET-MAD relaxed 112 starts, which were made by docking it at random sites. It then tried 96 changes to the lowest. Another learned potential relaxed 144 more starts. DFT relaxed 4 of the proposed structures.", "known_errors": ["Against 9 binding energies of H, O and small molecules on Ru, Rh and Ir, derived from measurements, the mean absolute error was 0.33 eV (29% of the mean size) in rev-vdW-DF2, 0.49 (43%) in r²SCAN+rVV10, 0.33 (29%) in optB88-vdW and 0.29 (25%) in RPBE. In rev-vdW-DF2, all of them were too strong. RPBE's error is mostly that of NH₃ and two alkanes, which it binds too weakly or not at all. In rev-vdW-DF2, 7 differences between them of over 0.2 eV (0.61 on average) were 25% off, and 100% had the right sign. So rev-vdW-DF2 missed our pass mark (0.2 eV and 25%, with differences under 50% off and 85% right in sign). Trends between faces are barely tested. No measured case had a halogen, a precursor or a large ligand, or was on Mo or a compound.", "In all 26 whole reactions that were checked against tabulated enthalpies (of metal halides, carbonyls and RuO₄), all four methods put the way from the gaseous precursor to the film too far uphill, by a mean 1.6 to 1.9 eV a molecule (47% to 57% of the mean size). Their spread doesn't show this error, and how it's shared among the steps is unknown.", "A random 75 early fragments were searched again, about three times as hard and from another seed. In rev-vdW-DF2 that found a state over 0.1 eV lower (3% of a mean formation energy) in 6 of them, by at most 0.8 eV. The larger ones among them had had about 50 to 65 starts on PET-MAD, where later ones have 112."], "first_starts_that_became_something_else_on_PET-MAD": {"Mo(N(CH3)2)2* + N(CH3)2*": 12}, "formation_energy_eV": {"reaction": "Mo(solid) + 6 CH4(g) + 3 NH3(g) → Mo(N(CH3)2)3* + 7.5 H2(g)", "rev-vdW-DF2": 4.4, "r²SCAN+rVV10": 4.71, "optB88-vdW": 4.19, "RPBE": 7.71, "range": "3.52 eV, 67% of their mean size (0.52 eV without RPBE)", "signs": "agree"}, "in_rev-vdW-DF2": {"bonded": "Mo to 1 Mo and 4 Si; N to 1 Si (×2)", "bonds_to_the_slab_Å": {"Mo1–Si(s)": [2.42, 2.58, 2.61, 2.87], "Mo1–Mo(s)": [2.93], "N6–Si(s)": [1.82], "N24–Si(s)": [1.82]}, "own_bonds_Å": {"Mo1–N6": 2.4, "C2–N6": 1.47, "N6–C7": 1.48, "Mo1–N15": 1.98, "C11–N15": 1.45, "N15–C16": 1.44, "Mo1–N24": 2.34, "C20–N24": 1.48, "N24–C25": 1.48}, "bader_charge_e": -0.76, "bader_charges_e": {"Mo1": 0.93, "C2": 0.31, "N6": -1.34, "C7": 0.29, "C11": 0.3, "N15": -1.05, "C16": 0.36, "C20": 0.3, "N24": -1.37, "C25": 0.29}, "work_function_eV": {"clean": 5.08, "with_it": 3.78}, "d_band_centre_of_the_bonded_atoms_when_clean_eV": -0.27, "largest_move_of_a_slab_atom_Å": 0.47, "poses_and_their_eV_above_it_on_the_structures_mesh": [["Mo to 1 Mo and 4 Si; N to 1 Si (×2)", 0.0], ["Mo to 1 Mo and 4 Si; N to 1 Si (×2)", 0.03], ["Mo to 1 Mo and 4 Si; N to 1 Si", 0.1]], "structure_Å": "Mo1 0.00 0.00 1.06; C2 2.97 0.59 2.44; H3 2.73 1.58 2.02; H4 2.65 0.58 3.50; H5 4.06 0.44 2.42; N6 2.27 -0.46 1.70; C7 2.56 -1.78 2.31; H8 3.64 -1.99 2.26; H9 2.25 -1.79 3.37; H10 2.03 -2.58 1.78; C11 -1.76 -1.39 2.74; H12 -2.48 -0.99 3.48; H13 -1.66 -2.48 2.90; H14 -2.21 -1.26 1.74; N15 -0.47 -0.73 2.84; C16 0.05 -0.74 4.18; H17 0.22 -1.77 4.55; H18 1.00 -0.18 4.25; H19 -0.67 -0.26 4.88; C20 -2.41 1.78 2.44; H21 -2.16 1.38 3.44; H22 -3.11 1.08 1.95; H23 -2.92 2.75 2.55; N24 -1.17 1.94 1.65; C25 -0.23 2.76 2.45; H26 -0.68 3.74 2.70; H27 -0.01 2.23 3.40; H28 0.71 2.91 1.90; Mo(s) -1.22 0.17 -1.61; Si(s) 1.03 1.49 -0.83; Si(s) 0.22 -1.87 -0.47; Si(s) 2.23 -0.52 -0.12; Si(s) -1.48 2.16 -0.12"}, "run_times": ["a search for a fragment's poses with the learned potential PET-MAD (128 atoms): 1,342 s on 16 vCPUs (AMD EPYC).", "relaxations with a learned potential, and not DFT (128 atoms): 39 s on one shared H100.", "rev-vdW-DF2 relaxation of a slab, 5 runs (100 to 128 atoms): 159 to 785 s each on 16 vCPUs (AMD EPYC, Intel Xeon).", "rev-vdW-DF2 single point on a slab, with a search for lower electronic states, 3 runs (100 to 128 atoms): 22 to 214 s each on 16 vCPUs (AMD EPYC).", "r²SCAN+rVV10 single point on a slab, with a search for lower electronic states, 2 runs (100 to 128 atoms): 117 s each on 16 vCPUs (AMD EPYC).", "optB88-vdW single point on a slab, with a search for lower electronic states, 2 runs (100 to 128 atoms): 34 to 97 s each on 16 vCPUs (AMD EPYC, Intel Xeon).", "RPBE single point on a slab, with a search for lower electronic states, 2 runs (100 to 128 atoms): 27 to 77 s each on 16 vCPUs (AMD EPYC, Intel Xeon).", "rev-vdW-DF2 force constants of an adsorbate by finite differences in the DFT code, 5 runs (128 atoms): 543 to 2,453 s each on 16 vCPUs (AMD EPYC, Intel Xeon)."]}